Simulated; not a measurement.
{"formula": "Sn2Ta2O7", "space_group": "Fd-3m", "property": "infrared spectrum", "method": {"name": "r²SCAN, from the harmonic vibrations at Γ and the Born charges", "program": "dft", "known_error": "In our tests of r²SCAN on 200 measured infrared and Raman lines of 41 crystals, half of the frequencies were within 1.6% and nine in ten within 7%, soft ones worst, but no intensity was compared with a measurement."}, "notes": ["By symmetry, the optical modes are A1g + Eg + 4T2g, seen in Raman spectra alone; 7T1u, seen in infrared spectra alone; and 3A2u + 3Eu + 2T1g + 4T2u, seen in neither.", "Only a few kinds of bond are examined in naming a mode's motion, so it may also stretch others.", "The lines are at their harmonic, transverse frequencies, and a negative one is imaginary. Stability away from Γ wasn't calculated. Intensities are areas, averaged over directions and for a mole of the formula as it's written. A relative one has the largest as 100, and is null where symmetry forbids the line. Only the main shares of the kinetic energy are given.", "The values leave out spin–orbit coupling.", "The remaining notes are on the crystal's structure and ground state.", "The gap in r²SCAN is typically 20 to 30% too narrow, by our tests."], "caution": "Some of these results are doubtful; see the notes after them.", "values": {"infrared_active_lines": 7, "strongest_line_cm-1": null, "as_calculated_for_the_unstable_structure": {"strongest_line_cm-1": 280, "its_intensity_km_per_mol": 5450, "total_intensity_km_per_mol": 20693, "highest_polar_longitudinal_frequency_cm-1": 657, "lines": [{"frequency_cm-1": -268, "symmetry": "T1u", "relative_intensity": 16, "raman_active": false, "kinetic_energy": "O 90%"}, {"frequency_cm-1": -49, "symmetry": "T2u", "relative_intensity": null, "raman_active": false, "kinetic_energy": "Sn 88%"}, {"frequency_cm-1": -29, "symmetry": "T1u", "relative_intensity": 41, "raman_active": false, "kinetic_energy": "Sn 61%, O 22%, Ta 17%"}, {"frequency_cm-1": 48, "symmetry": "Eu", "relative_intensity": null, "raman_active": false, "kinetic_energy": "Sn 93%"}, {"frequency_cm-1": 66, "symmetry": "T2u", "relative_intensity": null, "raman_active": false, "kinetic_energy": "Ta 97%"}, {"frequency_cm-1": 88, "symmetry": "T1u", "relative_intensity": 36, "raman_active": false, "kinetic_energy": "Sn 76%, O 20%"}, {"frequency_cm-1": 111, "symmetry": "T1u", "relative_intensity": 100, "raman_active": false, "kinetic_energy": "Ta 55%, O 32%"}, {"frequency_cm-1": 130, "symmetry": "Eu", "relative_intensity": null, "raman_active": false, "kinetic_energy": "O 54%, Ta 46%"}, {"frequency_cm-1": 160, "symmetry": "T2u", "relative_intensity": null, "raman_active": false, "kinetic_energy": "O 85%"}, {"frequency_cm-1": 216, "symmetry": "A2u", "relative_intensity": null, "raman_active": false, "kinetic_energy": "Sn 98%"}, {"frequency_cm-1": 230, "symmetry": "T1g", "relative_intensity": null, "raman_active": false, "kinetic_energy": "O 100%"}, {"frequency_cm-1": 264, "symmetry": "A2u", "relative_intensity": null, "raman_active": false, "kinetic_energy": "Ta 100%"}, {"frequency_cm-1": 280, "symmetry": "T1u", "relative_intensity": 100, "raman_active": false, "kinetic_energy": "Ta 70%, O 24%"}, {"frequency_cm-1": 289, "symmetry": "T2g", "relative_intensity": null, "raman_active": true, "kinetic_energy": "O 100%"}, {"frequency_cm-1": 314, "symmetry": "T1u", "relative_intensity": 1, "raman_active": false, "kinetic_energy": "O 100%"}, {"frequency_cm-1": 321, "symmetry": "Eg", "relative_intensity": null, "raman_active": true, "kinetic_energy": "O 100%"}, {"frequency_cm-1": 324, "symmetry": "Eu", "relative_intensity": null, "raman_active": false, "kinetic_energy": "Ta 50%, O 43%"}, {"frequency_cm-1": 338, "symmetry": "T2g", "relative_intensity": null, "raman_active": true, "kinetic_energy": "O 100%"}, {"frequency_cm-1": 385, "symmetry": "A2u", "relative_intensity": null, "raman_active": false, "kinetic_energy": "O 98%"}, {"frequency_cm-1": 437, "symmetry": "T2g", "relative_intensity": null, "raman_active": true, "kinetic_energy": "O 100%"}, {"frequency_cm-1": 480, "symmetry": "T1u", "relative_intensity": 85, "raman_active": false, "kinetic_energy": "O 97%", "motion": "stretches Ta–O"}, {"frequency_cm-1": 481, "symmetry": "A1g", "relative_intensity": null, "raman_active": true, "kinetic_energy": "O 100%"}, {"frequency_cm-1": 505, "symmetry": "T2u", "relative_intensity": null, "raman_active": false, "kinetic_energy": "O 100%", "motion": "stretches Ta–O"}, {"frequency_cm-1": 620, "symmetry": "T1g", "relative_intensity": null, "raman_active": false, "kinetic_energy": "O 100%", "motion": "stretches Ta–O"}, {"frequency_cm-1": 863, "symmetry": "T2g", "relative_intensity": null, "raman_active": true, "kinetic_energy": "O 100%", "motion": "stretches Ta–O"}]}}, "structure": {"origin_choice": 2, "cell": {"a": 10.629}, "sites": [["Sn", "16c", 0, 0, 0], ["Ta", "16d", 0.5, 0.5, 0.5], ["O", "8a", 0.125, 0.125, 0.125], ["O", "48f", 0.4377, 0.125, 0.125]], "relaxed_in": "r²SCAN", "starting_structure": "a calculated one from the Materials Project"}, "ground_state": {"method": "r²SCAN", "program": "dft", "energy_above_hull_meV_per_atom": 137, "magnetic_order": "none"}, "notes_on_the_results": {"notes": ["The second strongest line, at 111 cm⁻¹, is 100% as strong as the strongest, so a small error could make them change places. No line or strength counts as a value, since the structure is unstable.", "The Born charges, as means over directions and each element's atoms, are 3.66 for Sn, 8.04 for Ta and −3.34 for O. A line's dipole needn't follow from the mean Born charges, since their principal values run from 2.80 to 5.38 for Sn and from −5.90 to −1.82 for O.", "An imaginary frequency means that in r²SCAN the crystal would distort along that vibration. Moving the atoms along the vibration at 268i cm⁻¹ would lower the space group to I4_1md, R3m or Ima2, or further, depending on how its components are combined."]}, "run_times": {"this_property": ["r²SCAN DFPT Γ-point phonons, permittivity and Born charges with their ground state (22 atoms, 4×4×4 k-mesh, further k-points of its own for the field's response): 57 s on 16 vCPUs (AMD EPYC)."]}}